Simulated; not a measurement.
{"material": "amorphous Zr₇₂Hf₁₄Al₇Ba₇ oxide", "family": "amorphous high-κ oxides", "design": {"base": "Zr", "second": "Al", "second_percent": 7, "third": "Hf", "third_percent": 14, "fourth": "Ba", "fourth_percent": 7, "nitrogen": 0}, "nominal_atomic_percent": {"Al": 2.42, "Ba": 2.42, "Hf": 4.84, "O": 65.46, "Zr": 24.87}, "method": "The learned potential PET-MAD-S 1.6 cooled 6 melts of about 100 atoms (starting temperature 3700 to 4500 K) at 81 to 99 K/ps, with its pressure corrected to DFT's, to 45% of their starting temperature, and then to 300 K in a few ps. r²SCAN+rVV10 then relaxed each glass's atoms and volume at 0 K. Springs kept the hot anions from pairing. So fast a quench leaves more disorder than a real glass has, and the composition may really crystallise or unmix. VASP then calculated the cells in r²SCAN+rVV10 at one k-point, without spin. A cell counts as relaxed if no force is over 0.15 eV/Å. A learned potential proposes how the ions follow a strain or a field, and directions in which it slides are pinned. That can leave one cell's modulus a fifth too high. The moduli are Voigt's averages, an upper bound. Neighbours are counted within 1.32 times the cation's usual distance to its three nearest anions, and their means are over the cations. The mean bond length averages each kind of bond's median. The formation energy is from the elements' crystals and molecules, whose runs had their own cutoff and k-meshes, with no correction. The electrons' responses are plain r²SCAN's. The spectrum is of independent electrons on a finer mesh, with the empty bands raised by HSE06's shift. Tauc's line is fitted where α is 30,000 to 200,000 per cm, and no gap is given where it ends well below the cells' lowest transitions. The index is at 633 nm, from ε∞ in a finite field, with that spectrum's dispersion.", "check_against_measurements": {"summary": "Against measurements on dense films and bulk glasses of oxides and oxynitrides, this method's mean error, and its root-mean-square error in a change, were: density 1% low and 5% (45 cases); Young's modulus 18% low and 21% (29 cases); index 1% high and 3% (34 cases); dielectric constant κ 3% low and 37% (76 cases); Tauc gap 13% low and 23% (31 cases, and 1 with no value). Over amorphous materials of all sorts, they were 1% high and 2% for 50 bond lengths, and 1% high and 13% for 53 coordination numbers. No formation energy or thermal conductivity was compared.", "properties": {"density": {"bar": "met", "least_change_taken_as_resolved": "12%"}, "Young's modulus": {"bar": "missed, with an error in a change of 21% (23% among films), against a bar of 11% and 64% for predicting no change", "least_change_taken_as_resolved": "26%"}, "refractive index": {"bar": "missed, with an error in a change of 4.1% among films, against a bar of 3.5% and 19% for predicting no change", "least_change_taken_as_resolved": "7%"}, "dielectric constant κ": {"bar": "missed, with an error in a change of 37% (45% among films), against a bar of 15% and 90% for predicting no change", "least_change_taken_as_resolved": "57%"}, "Tauc gap": {"bar": "missed, with an error in a change of 23%, against a bar of 9% and 39% for predicting no change", "least_change_taken_as_resolved": "26%"}, "mean bond length": {"bar": "missed, with an error in a change of 2.7% among films, against a bar of 2% and 22% for predicting no change", "least_change_taken_as_resolved": "4%"}, "mean coordination number": {"bar": "missed, with an error in a change of 13% (15% among films), against a bar of 10% and 69% for predicting no change", "least_change_taken_as_resolved": "17%"}}}, "known_limit": "In the comparison with measurements, five of nine films with much La or Zr had a calculated κ of 1.6 to 1.8 times the measured one, though two of LaLuO₃ had a third too little. So a rise in κ that comes from adding either may not be real.", "density_g_per_cm3": {"mean": 5.856, "standard_error": 0.019, "cells": 6}, "youngs_modulus_gpa": {"mean": 128.271, "standard_error": 3.287, "cells": 6}, "refractive_index": {"mean": 2.11, "standard_error": 0.008, "cells": 4}, "static_dielectric_constant": {"mean": 21.729, "standard_error": 1.011, "cells": 4}, "tauc_gap_ev": {"mean": 5.198, "standard_error": 0.017, "cells": 4}, "mean_coordination": {"mean": 6.442, "standard_error": 0.046, "cells": 6}, "mean_bond_length_angstrom": {"mean": 2.182, "standard_error": 0.008, "cells": 6}, "formation_energy_ev_per_atom": {"mean": -3.634, "standard_error": 0.006, "cells": 6}, "reuss_lower_bound_on_youngs_modulus_gpa": 107.68, "neighbours": {"Al": {"O": {"number": 4.5, "median_distance_angstrom": 1.8}}, "Ba": {"O": {"number": 9.0, "median_distance_angstrom": 2.843}}, "Hf": {"O": {"number": 6.517, "median_distance_angstrom": 2.11}}, "O": {"Al": {"number": 0.16, "median_distance_angstrom": 1.8}, "Ba": {"number": 0.343, "median_distance_angstrom": 2.843}, "Hf": {"number": 0.48, "median_distance_angstrom": 2.11}, "Zr": {"number": 2.419, "median_distance_angstrom": 2.128}}, "Zr": {"O": {"number": 6.353, "median_distance_angstrom": 2.128}}}, "spectrum": {"note": "Near and below the gap it includes the defect states that so fast a quench leaves.", "photon_energy_ev": [4.2, 4.7, 5.2, 5.7, 6.2, 6.7, 7.2, 7.7, 8.2], "epsilon_2": [0.0, 0.0, 0.037, 0.478, 1.727, 3.332, 4.633, 5.265, 5.404]}, "notes_on_the_results": {"remarks": ["HSE06's highest filled and lowest empty levels at Γ, which may be a defect's, lie 5.03, 4.84, 5.21, 4.97 eV apart in the cells. It puts the six levels on each side of the gap 1.12 eV further apart, on average, than r²SCAN does.", "Tauc's line is fitted to the cells' mean r²SCAN spectrum of independent electrons, raised by that much, where α is 30,000 to 200,000 cm⁻¹. α first reaches 10,000 cm⁻¹ at 5.35 eV and 100,000 cm⁻¹ at 5.90 eV.", "The cells' own indices are 2.112, 2.103, 2.131, 2.095, and those cells' mean density is 5.876 g/cm³."]}, "run_times": ["melt and quench on the learned potential PET-MAD-S 1.6 (with VASP's single points, to correct its pressure), 6 runs (99 to 101 atoms): 5,591 to 9,181 s each on 4 vCPUs (AMD EPYC).", "r²SCAN+rVV10 relaxation in VASP, 6 runs (99 to 101 atoms): 296 to 1,004 s each on 16 vCPUs (AMD EPYC, Intel Xeon).", "r²SCAN response to a field in VASP, 4 runs (99 to 101 atoms): 1,235 to 3,524 s each on 16 vCPUs (AMD EPYC, Intel Xeon).", "r²SCAN+rVV10 force constants in VASP, 4 runs (99 to 101 atoms): 612 to 1,666 s each on 16 vCPUs (AMD EPYC).", "r²SCAN+rVV10 elastic constants in VASP, 6 runs (99 to 101 atoms): 899 to 2,814 s each on 16 vCPUs (AMD EPYC, Intel Xeon).", "HSE06 levels in VASP, 4 runs (99 to 101 atoms): 208 to 420 s each on 16 vCPUs (AMD EPYC, Intel Xeon).", "r²SCAN optical spectrum in VASP, 4 runs (99 to 101 atoms): 786 to 1,373 s each on 16 vCPUs (AMD EPYC).", "r²SCAN response to a field in VASP (again, by damped steps, as the Born charges had missed their sum rule) (101 atoms): 3,836 s on 16 vCPUs (AMD EPYC)."]}